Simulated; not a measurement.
{"formula": "Pb2MnO4", "space_group": "P-42_1c", "property": "relaxed structure and ground state", "method": {"name": "SCAN", "program": "VASP 6.6.1", "in_general": "The crystal is relaxed with density functional theory in VASP, a plane-wave PAW code, using SCAN, a meta-GGA functional, with spin. DFT starts from a learned potential's guess (PET-MAD or PET-OMat) where that lies near the starting structure, and from the starting structure too where the guess goes far. A few collinear magnetic orders are tried wherever a moment survives, and the relaxation keeps the starting symmetry unless such an order lowers it. All this is at 0 K, for perfectly ordered crystals, without zero-point energy, spin–orbit coupling, a Hubbard U or long-range dispersion forces. VASP gives the energies, forces and stresses, and our own optimiser moves the atoms and the cell, with the stress corrected for the finite cutoff.", "caveats": ["Spin–orbit coupling, which is left out, may narrow this gap. In our tests on 186 insulators with lead, pooled over methods from PBE and r²SCAN to hybrids and G₀W₀, it took 0.3 eV off the gap in the median, and up to 1.4."]}, "values": {"volume_Å3_per_atom": 15.07, "density_g_per_cm3": 8.4, "formation_energy_eV_per_atom": -1.582, "band_gap_eV": 1.97, "least_direct_gap_eV": 2.08, "magnetic_order": "antiferromagnetic", "net_spin_moment_μB_per_formula_unit": 0.0, "largest_atomic_spin_moment_μB": 2.37}, "structure": {"cell": {"a": 12.836, "c": 5.123}, "sites": [["Pb", "8e", 0.0045, 0.3303, 0.2066], ["Pb", "8e", 0.0777, 0.1233, 0.7564], ["Mn", "8e", 0.1949, 0.7717, 0.7612], ["O", "8e", 0.0596, 0.7723, 0.897], ["O", "8e", 0.0875, 0.1867, 0.3423], ["O", "8e", 0.1432, 0.7212, 0.4352], ["O", "8e", 0.1757, 0.257, 0.9257]], "relaxed_in": "SCAN", "starting_structure": "a measured one from the Crystallography Open Database", "before_relaxation": {"space_group": "P-42_1c", "cell": {"a": 12.773, "c": 5.142}, "sites": [["Pb", "8e", 0.007, 0.3308, 0.2039], ["Pb", "8e", 0.0776, 0.1221, 0.7563], ["Mn", "8e", 0.1959, 0.7719, 0.7633], ["O", "8e", 0.055, 0.772, 0.928], ["O", "8e", 0.082, 0.186, 0.38], ["O", "8e", 0.138, 0.713, 0.445], ["O", "8e", 0.165, 0.251, 0.945]]}}, "measured": ["Measured at an unlisted temperature: a = 12.773 Å and c = 5.142 Å (Teichert and Müller-Buschbaum, Zeitschrift für anorganische und allgemeine Chemie, 1991; COD 2002499). The relaxed volume is 0.6% larger. In the measured cell, the relaxed fractional coordinates put every atom within 0.21 Å of its measured place. One Pb atom's 3 nearest O in the measured crystal lie at a mean of 2.22 Å, and in the relaxed one the same atoms lie at a mean of 2.30 Å. One Mn atom's 6 nearest O in the measured crystal lie at a mean of 1.97 Å, and in the relaxed one the same atoms lie at a mean of 1.90 Å. Either the calculation or the measurement may be at fault, since published coordinates are often much less sure than the cell."], "notes_on_the_results": {"notes": ["Relaxed Pb₂MnO₄: space group P-42_1c, 56 atoms in the primitive cell, 15.07 Å³ per atom, 8.40 g/cm³", "Neighbours: Pb1 has 4 O (3 at 2.22 to 2.32 and 1 at 2.79 Å) [PbO₃ trigonal pyramid; 2 more O at 3.23 to 3.26 Å]. Pb2 has 5 O (3 at 2.28 to 2.33 and 2 at 2.74 to 2.77 Å) [2 more O at 3.09 to 3.11 Å]. Mn has 6 O at 1.87 to 1.93 Å [MnO₆ octahedron, angles 80 to 100°]. O1 has 1 Mn at 1.87 Å and 3 Pb (1 at 2.22, 1 at 2.33 and 1 at 2.74 Å). O2 has 1 Mn at 1.89 Å and 2 Pb at 2.24 and 2.28 Å. O3 and O4 have 2 Mn at 1.91 to 1.93 Å (99 to 100° apart) and 2 Pb (1 at 2.30 to 2.32 and 1 at 2.77 to 2.79 Å). The shortest Mn–Mn distance is 2.92 Å, Pb–Mn 3.27 Å and Pb–Pb 3.64 Å.", "DFT ends in this structure both from the starting structure and from a learned potential's guess.", "Formation energy: −1.582 eV per atom, from fcc Pb (space group Fm-3m), antiferromagnetic δ-Mn (space group Im-3m, not its usual form) and O₂ molecules.", "Magnetism: antiferromagnetic, with no net moment. Spins are opposed in all of the Mn–Mn pairs at 2.92 Å. The spins form alternating (001) layers, 2.6 Å apart. The moments within atomic spheres, whose radii are about 0.4 of each atom's shortest bond and so grow with it, are Mn ±2.37, O1 ±0.04, O2 ±0.03 μB. A doubled cell would be over our limit of 80 atoms, so spins that are one cell apart were parallel in every start.", "This is the lowest state found from five collinear starts. On the structure relaxed from parallel spins, rougher runs with fewer k-points give the states these energies in meV per Mn, by the share of Mn–Mn pairs that are opposed: this order (all at 2.91 Å and all at 5.97 Å), −5.8; all at 2.91 Å and none at 5.97 Å, −3.7; none at 2.91 Å and all at 5.97 Å, −3.6; parallel, 0. With each relaxed and with the full k-points, this state lies 6.4 meV per Mn below parallel spins. The list leaves out the state without moments, which lies at +2469.", "Band gap (SCAN): 1.97 eV, indirect, from Γ to a point near k = (0.06, 0.06, 0.37). The least direct gap is 2.08 eV, at a point near k = (0, 0, 0.33). Spin–orbit coupling, which is left out, may narrow this gap. In our tests on 186 insulators with lead, pooled over methods from PBE and r²SCAN to hybrids and G₀W₀, it took 0.3 eV off the gap in the median, and up to 1.4. Here k is in the reciprocal axes of the conventional cell."]}, "run_times": {"this_calculation": ["The learned potential PET-OMat, first guess at the structure, which DFT may not use (56 atoms): 12 s on 4 vCPUs (AMD EPYC).", "VASP, SCAN single point, 9 runs (56 atoms): from 17 min (6 k-points, light settings) to 95 min (24 k-points, spin-polarised) on 16 vCPUs, summing to 5.4 h.", "The learned potential PET-OMat, finite-difference Hessian to precondition DFT's relaxation, 3 runs (56 atoms): 12 to 25 s each on 4 vCPUs (AMD EPYC), summing to 61 s.", "VASP, SCAN relaxation, 3 runs (56 atoms, 6 k-points, spin-polarised): from 70 min (4 steps) to 2.6 h (8 steps) on 32 vCPUs, summing to 5.8 h.", "VASP, SCAN single point with band energies (56 atoms, 24 k-points, bands at 71 k-points, spin-polarised): 2.5 h on 32 vCPUs (Intel Xeon).", "Together these used 354 vCPU-hours."]}}